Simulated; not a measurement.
{"formula": "Cs2MgHF3", "space_group": "Immm", "property": "relaxed structure and formation energy", "method": {"name": "r²SCAN", "program": "dft", "known_error": "On oxides and halides in our tests, it missed measured formation enthalpies by 0.07 eV per atom and volumes by 1% on average. Its competing phases and elements may have used any of our builds. Put on one zero, their energies agreed within 0.13 meV per atom in nine of ten, but about one magnetic run in fifty ended in another state."}, "notes": ["A learned potential took the relaxation's first steps, and DFT finished it. No distortion of lower symmetry was looked for, except any that an order of spins or orbitals brings, so the crystal may be unstable against one.", "The hull is built from a list of measured and predicted phases of these elements, in the same method. Most of those were relaxed by a learned potential and then loosely by DFT, which in a few left the potential's cell as it was.", "A label such as F1 counts that element's sites, in the structure's order.", "The formation energy is relative to bcc Cs, hcp Mg, H₂ molecules and F₂ molecules.", "Our list of phases has no other structure of this formula, so none was compared.", "The gap in r²SCAN is typically 20 to 30% too narrow, by our tests."], "structure": {"cell": {"a": 4.17, "b": 4.248, "c": 14.714}, "sites": [["Cs", "4i", 0, 0, 0.3498], ["Mg", "2a", 0, 0, 0], ["H", "2d", 0.5, 0, 0.5], ["F", "2b", 0, 0.5, 0.5], ["F", "4i", 0, 0, 0.134]], "relaxed_in": "r²SCAN", "before_relaxation": {"source": "a calculated one from the Alexandria database", "space_group": "Immm", "cell": {"a": 4.246, "b": 4.299, "c": 14.934}, "sites": [["Cs", "4i", 0, 0, 0.3518], ["Mg", "2a", 0, 0, 0], ["H", "2d", 0.5, 0, 0.5], ["F", "2b", 0, 0.5, 0.5], ["F", "4i", 0, 0, 0.134]]}}, "values": {"formation_energy_eV_per_atom": -2.57, "energy_above_hull_meV_per_atom": 23, "cohesive_energy_eV_per_atom": 3.72, "band_gap_eV": 4.96, "gap_is_direct": false, "least_direct_gap_eV": 5.55, "density_g_per_cm3": 4.44, "volume_Å3_per_atom": 18.62, "magnetic_order": "none", "dimensions_of_bonding": 3, "is_polar": false, "nearest_neighbours_Å": {"Mg–F": 1.97, "Mg–H": 2.12, "Cs–F": 2.99}, "neighbours": {"Cs": "7 F (4 at 2.99, 2 at 3.07 and 1 at 3.18 Å) and 2 H at 3.04 Å", "Mg": "4 F (2 at 1.97 and 2 at 2.09 Å) and 2 H at 2.12 Å [MgF₄H₂ octahedron, uneven bonds]", "H": "2 Mg at 2.12 Å (180° apart) and 4 Cs at 3.04 Å", "F1": "2 Mg at 2.09 Å (180° apart) and 4 Cs at 3.07 Å", "F2": "1 Mg at 1.97 Å and 5 Cs (4 at 2.99 and 1 at 3.18 Å)"}, "shortest_distances_of_other_pairs_Å": {"Cs–Mg": 3.71}, "lowest_mixture_of_other_formulas": [{"formula": "Cs7Mg4F15", "space_group": "P2_1/c", "share_of_atoms": 0.743, "formation_energy_eV_per_atom": -3.38, "structure_is_by_analogy": true}, {"formula": "Cs3MgH5", "space_group": "I4/mcm", "share_of_atoms": 0.257, "formation_energy_eV_per_atom": -0.318, "structure_is_from": "the Materials Project"}], "energy_above_that_mixture_meV_per_atom": 23}, "notes_on_the_results": {"notes": ["Through its 2 H and 4 F, Mg shares corners with 4 Mg (Mg–F/H–Mg 180°). That count leaves out Cs.", "No moments survive from a start with parallel spins.", "The band gap is indirect, from a point near k = (0, 0.52, 0) to a point near k = (0, 0, 0.5). The least direct gap lies at a point near k = (0, 0, 0.73). Here k is in the reciprocal axes of the conventional cell."]}, "run_times": {"relaxation_and_ground_state": ["The learned potential PET-MAD, first guess at the structure, which DFT may not use (7 atoms): 10 s on 4 vCPUs (AMD EPYC).", "r²SCAN single point, 2 runs (7 atoms): 7 s (64 k-points, spin-polarised) and 8 s (320 k-points) on 4 vCPUs (Intel Xeon).", "r²SCAN relaxation (7 atoms, 64 k-points, 5 steps): 12 s on 4 vCPUs (Intel Xeon).", "r²SCAN single point with band energies, 3 runs (7 atoms, 64 k-points): from 7 s (bands at 32 k-points) to 18 s (bands at 93 k-points) on 4 vCPUs (Intel Xeon), summing to 35 s.", "Together these used 4.8 vCPU-minutes."]}}